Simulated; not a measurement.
{"formula": "RbTlTeCl6", "space_group": "P-31c", "property": "relaxed structure and formation energy", "method": {"name": "r²SCAN+rVV10", "program": "our DFT code"}, "notes": ["A learned potential took the relaxation's first steps, and DFT finished it. No distortion of lower symmetry was looked for, except any that an order of spins or orbitals brings, so the crystal may be unstable against one.", "The values with spin–orbit coupling rest on a further run, with no atom moved. All the others leave it out. In our tests on six compounds, our DFT code and VASP differed by 0.01 eV per atom on average in the coupling's effect on the formation energy.", "The hull is built from a list of measured and predicted phases of these elements, in the same method. Most of those were relaxed by a learned potential and then loosely by DFT, which in a few left the potential's cell as it was.", "Without spin–orbit coupling, which lowers free atoms of Tl, Pb, Bi and Po, the cohesive energy is too high.", "The formation energy is relative to bcc Rb, hcp Tl, trigonal Te and Cl₂ molecules.", "Our list of phases has no other structure of this formula, so none was compared.", "Without spin–orbit coupling, the gap in r²SCAN+rVV10 of a halide of Tl or Pb is typically about 10% too narrow.", "With spin–orbit coupling a gap in r²SCAN+rVV10 is usually too narrow, so it needn't be nearer the real one than the gap without."], "values": {"formation_energy_eV_per_atom": -1.222, "energy_above_hull_meV_per_atom": 73, "cohesive_energy_eV_per_atom": 2.73, "band_gap_eV": 2.49, "gap_is_direct": true, "least_direct_gap_eV": 2.49, "density_g_per_cm3": 3.52, "volume_Å3_per_atom": 33.07, "magnetic_order": "none", "formation_energy_with_spin_orbit_eV_per_atom": -1.195, "band_gap_with_spin_orbit_eV": 2.03, "least_direct_gap_with_spin_orbit_eV": 2.03, "dimensions_of_bonding": 3, "is_polar": false, "nearest_neighbours_Å": {"Te–Cl": 2.56, "Tl–Cl": 3.16, "Rb–Cl": 3.28}, "neighbours": {"Rb": "6 Cl at 3.28 Å", "Tl": "6 Cl at 3.16 Å", "Te": "6 Cl at 2.56 Å [TeCl₆ octahedron]", "Cl": "1 Te at 2.56 Å, 1 Tl at 3.16 Å and 1 Rb at 3.28 Å"}, "lowest_mixture_of_other_formulas": [{"formula": "Rb2TeCl6", "space_group": "Fm-3m", "share_of_atoms": 0.5, "formation_energy_eV_per_atom": -1.558, "structure_is_from": "the Materials Project"}, {"formula": "Tl2TeCl6", "space_group": "P2_1/c", "share_of_atoms": 0.5, "formation_energy_eV_per_atom": -1.033, "structure_is_by_analogy": true}], "energy_above_that_mixture_meV_per_atom": 73}, "structure": {"cell": {"a": 7.832, "c": 11.205}, "sites": [["Rb", "2c", "1/3", "2/3", 0.25], ["Tl", "2b", 0, 0, 0], ["Te", "2d", "2/3", "1/3", 0.25], ["Cl", "12i", 0.0695, 0.3949, 0.6199]], "relaxed_in": "r²SCAN+rVV10", "before_relaxation": {"source": "a calculated one from the Alexandria database", "space_group": "P-31c", "cell": {"a": 7.876, "c": 12.27}, "sites": [["Rb", "2c", "1/3", "2/3", 0.25], ["Tl", "2b", 0, 0, 0], ["Te", "2d", "2/3", "1/3", 0.25], ["Cl", "12i", 0.0704, 0.3959, 0.6287]]}}, "notes_on_the_results": {"notes": ["Through its 6 Cl, Tl shares corners with 6 Te. Through its 6 Cl, Te shares corners with 6 Tl. That count leaves out Rb.", "The Tl₂TeCl₆ in the mixture lies 2 meV per atom below a measured form, which is in space group Fm-3m (COD 1010192).", "No moments survive from a start with parallel spins.", "The band gap is direct, at Γ."], "on_the_method": {"known_error": "On compounds with a large volume per atom in our tests, it missed measured formation enthalpies by 0.06 eV per atom and volumes by 1.7% on average. Its competing phases and elements may have used any of our builds. Put on one zero, their energies agreed within 0.13 meV per atom in nine of ten, but about one magnetic run in fifty ended in another state."}}, "run_times": {"relaxation_and_ground_state": ["The learned potential PET-MAD, first guess at the structure, which DFT may not use (18 atoms): 9 s on 4 vCPUs (AMD EPYC).", "Our DFT code, r²SCAN+rVV10 single point, 2 runs (18 atoms): 8 s (12 k-points) and 34 s (18 k-points, spin-polarised) on 4 vCPUs (Intel Xeon).", "Our DFT code, r²SCAN+rVV10 relaxation, 2 runs (18 atoms): 8 s (18 k-points, 7 steps) and 17 s (81 k-points, 2 steps) on 16 vCPUs.", "Our DFT code, r²SCAN+rVV10 single point with band energies (18 atoms, 18 k-points, bands at 32 k-points): 13 s on 16 vCPUs (Intel Xeon).", "Our DFT code, r²SCAN+rVV10 single point with band energies (18 atoms, 18 k-points, bands at 3 k-points): 19 s on 4 vCPUs (Intel Xeon).", "Our DFT code, r²SCAN+rVV10+SOC single point with band energies, 2 runs (18 atoms, 12 k-points): 13 s (bands at 7 k-points) and 23 s (with a search for the band edges over many further k-points) on 16 vCPUs (Intel Xeon).", "Together these used 24 vCPU-minutes."]}}